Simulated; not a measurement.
{"formula": "CsEuF3", "space_group": "Pm-3m", "property": "Mössbauer parameters", "of": {"nucleus": "151Eu"}, "method": {"name": "r²SCAN", "program": "dft", "known_error": "In our tests its isomer shifts missed 26 measured ones by 1.3 mm/s on average, of a range of 14."}, "notes": ["The parameters are for atoms at rest. Velocities are for the γ ray of 21.54 keV.", "The isomer shift is against EuF₃, from the density at the nucleus by a straight line that is fitted to the measured shifts of 26 sites. It spreads the shifts of Eu(II) about half as widely again as they are measured. For Eu(III) it has held only in oxides and a fluoride. Beside Cl and Br, r²SCAN left that ion partly divalent, and its shift 4 mm/s too low.", "In a metal, Eu that is really trivalent or of intermediate valence can come out too nearly divalent, with a shift that is several mm/s too low.", "The line was fitted to shifts from −13.6 to +0.8 mm/s, so one outside that range may be further off.", "The remaining notes are on the crystal's structure and ground state.", "r²SCAN can make the volume of a compound of divalent Eu 5% too small.", "r²SCAN can choose the wrong magnetic order in a metal."], "caution": "The crystal's structure or ground state is in some doubt; see the notes after the results.", "structure": {"cell": {"a": 4.778}, "sites": [["Cs", "1a", 0, 0, 0], ["Eu", "1b", 0.5, 0.5, 0.5], ["F", "3c", 0, 0.5, 0.5]], "relaxed_in": "r²SCAN", "starting_structure": "a calculated one from the Materials Project"}, "values": {"sites": {"Eu": {"isomer_shift_mm_per_s": -14.1, "quadrupole_coupling_mm_per_s": 0}}}, "ground_state": {"method": "r²SCAN", "program": "dft", "energy_above_hull_meV_per_atom": 19, "magnetic_order": "ferromagnetic", "kind_of_order_is_decided_in_this_method": false}, "notes_on_the_results": {"notes": ["No hyperfine field is given, since in our tests at Eu and Gd its contact part was 3 to 8 times the whole measured field.", "The remaining notes are on the crystal's structure and ground state.", "The magnetic order is undecided, since the lowest states are too close to rank with confidence.", "r²SCAN puts europium's filled 4f states too high, which often closes a gap, and then makes its magnetic order unreliable. In that functional the crystal's electrons nearly fill whole bands, so the real one may well be a semiconductor."]}, "run_times": {"this_property": ["r²SCAN single point with electric field gradients, 2 runs (5 atoms, spin-polarised): 33 s (13×13×13 k-mesh) and 50 s (3,456 k-points) on 4 vCPUs (AMD EPYC)."]}}